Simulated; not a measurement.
{"formula": "La2(CN2)NCl", "space_group": "Cmmm", "property": "Seebeck coefficient against doping and temperature", "of": {"carriers": "electrons"}, "method": {"name": "Boltzmann equation at a constant relaxation time, on HSE06's bands with spin–orbit coupling, as our own script fitted them to its levels and r²SCAN's", "program": "The DFT code and BoltzTraP2 26.3.1", "known_error": "In our only tests with gaps over 1 eV in r²SCAN, on three oxides and TiCoSb, whose gaps reach 2.2 eV, it fell short of all 14 measured coefficients, typically by a third."}, "notes": ["BoltzTraP2 interpolated the bands from 150 k-points that symmetry leaves distinct, and misses further points near the edges by about 1 meV.", "Each mass is that of one parabolic band with as many electrons and the same conductivity or Seebeck coefficient.", "The values without an axis are for grains of all orientations side by side.", "While one sign of carrier conducts, the coefficient depends on how the relaxation time changes with energy, and not on its length. The second set of values has scattering in proportion to the density of states, which in doped crystals missed measurements by more, nearly always falling short, and sometimes had the wrong sign.", "Doping only moves the Fermi level in the static crystal's bands, which is crude at 10²¹ per cm³. Phonon drag and polarons are left out, and whether the crystal can be so doped or so heated isn't calculated.", "The remaining notes are on the crystal's structure and ground state.", "The gap in r²SCAN is typically 20 to 30% too narrow, by our tests."], "structure": {"cell": {"a": 9.632, "b": 13.447, "c": 3.945}, "sites": [["La", "4g", 0.2116, 0, 0], ["La", "4j", 0, 0.3619, 0.5], ["C", "4e", 0.25, 0.25, 0], ["N", "4h", 0.3441, 0, 0.5], ["N", "8p", 0.1729, 0.3225, 0], ["Cl", "4j", 0, 0.1227, 0.5]], "relaxed_in": "r²SCAN", "starting_structure": "a measured one from the Crystallography Open Database"}, "values": {"net_doping_per_cm3": [1e+18, 1e+19, 1e+20, 1e+21], "seebeck_coefficient_microvolt_per_K": {"300 K": [-475, -280, -115, -52], "600 K": [-587, -390, -210, -86], "900 K": [-658, -460, -270, -109]}, "seebeck_coefficient_with_scattering_by_density_of_states_microvolt_per_K": {"300 K": [-418, -226, -66, -12], "600 K": [-508, -311, -126, -28], "900 K": [-569, -372, -182, -55]}, "seebeck_coefficient_by_axis_microvolt_per_K": {"a": {"300 K": [-480, -286, -123, -64], "600 K": [-604, -407, -227, -95], "900 K": [-674, -476, -285, -112]}, "b": {"300 K": [-469, -274, -107, -28], "600 K": [-566, -369, -185, -53], "900 K": [-626, -428, -237, -76]}, "c": {"300 K": [-473, -278, -112, -46], "600 K": [-581, -385, -204, -86], "900 K": [-655, -458, -269, -119]}}, "conductivity_over_relaxation_time_1e18_per_ohm_m_s": {"300 K": [0.031, 0.31, 2.9, 21], "600 K": [0.027, 0.27, 2.6, 19], "900 K": [0.023, 0.23, 2.2, 17]}, "conductivity_over_relaxation_time_by_axis_1e18_per_ohm_m_s": {"a": {"300 K": [0.036, 0.36, 3.5, 33], "600 K": [0.035, 0.35, 3.4, 30], "900 K": [0.032, 0.32, 3.1, 27]}, "b": {"300 K": [0.025, 0.24, 2.2, 10], "600 K": [0.02, 0.19, 1.8, 9.2], "900 K": [0.015, 0.15, 1.4, 8.0]}, "c": {"300 K": [0.033, 0.32, 3.0, 19], "600 K": [0.028, 0.28, 2.6, 18], "900 K": [0.023, 0.23, 2.2, 17]}}, "fermi_level_above_the_conduction_band_bottom_eV": {"300 K": [-0.08, -0.01, 0.08, 0.27], "600 K": [-0.22, -0.1, 0.04, 0.25], "900 K": [-0.39, -0.21, -0.02, 0.23]}, "conductivity_mass_in_electron_masses": {"300 K": [0.9, 0.91, 0.97, 1.4], "600 K": [1.0, 1.0, 1.1, 1.5], "900 K": [1.2, 1.2, 1.3, 1.6]}, "seebeck_mass_in_electron_masses": {"300 K": [0.86, 0.87, 0.92, 1.8], "600 K": [1.0, 1.0, 1.1, 1.5], "900 K": [1.2, 1.2, 1.2, 1.3]}, "highest_power_factor_over_relaxation_time_1e10_W_per_m_K2_s": {"300 K": 6.1, "600 K": 16, "900 K": 23}, "doping_at_that_power_factor_per_cm3": {"300 K": 7e+20, "600 K": 6e+20, "900 K": 5e+20}, "seebeck_coefficient_at_that_power_factor_microvolt_per_K": {"300 K": -62, "600 K": -113, "900 K": -152}, "with_a_coefficient_of_at_least_100_microvolt_per_K": {"highest_power_factor_over_relaxation_time_1e10_W_per_m_K2_s": {"300 K": 3.8}, "doping_at_that_power_factor_per_cm3": {"300 K": 1e+20}, "seebeck_coefficient_at_that_power_factor_microvolt_per_K": {"300 K": -100}}, "gap_of_these_bands_eV": 2.74}, "ground_state": {"method": "r²SCAN", "program": "dft", "energy_above_hull_meV_per_atom": 0, "magnetic_order": "none"}, "notes_on_the_results": {"notes": ["The bands are r²SCAN's, corrected by a fit to HSE06's own levels at 40 k-points. Near the edges the fit misses a point that is left out of it by about 3 meV, on average.", "The bands have a gap of 2.74 eV, against a gap of 2.11 eV in r²SCAN with spin–orbit coupling. HSE06 places f bands only roughly, so these results would be unreliable if the narrow f bands of La lay near a band edge, which this calculation doesn't tell.", "Within 0.3 eV of their bottom, the conduction bands have minima at the zone-boundary point k = (0, 1, 0) (one valley) and at a point near k = (0, 0, 0.24) (2 valleys, 0.18 eV higher). Here k is in the reciprocal axes of the conventional cell. Valleys with a barrier of under 15 meV between them count as one.", "The highest power factor is sought among the dopings of 10¹⁷ to 10²¹ per cm³ that give the coefficient the carriers' own sign, and leave the Fermi level within 0.5 eV of the gap. At 300 K its coefficient is under 100 μV/K in size, so the carriers' own conduction of heat would leave a poor thermoelectric."]}, "run_times": {"this_property": ["r²SCAN+SOC single point with band energies, 6 runs (14 atoms, 40 k-points): from 8 s (bands at 4 k-points) to 29 s (bands at 70 k-points) on 16 vCPUs (AMD EPYC), summing to 1.7 min.", "Gaussian-process model of a hybrid's correction to the bands, 3 runs: 1 to 2 s each on 4 vCPUs (AMD EPYC), summing to 4 s.", "HSE06+SOC single point with band energies, 2 runs (14 atoms, 20 k-points, light settings): 1.8 min (bands at 13 k-points) and 2.1 min (bands at 18 k-points) on 16 vCPUs (AMD EPYC).", "BoltzTraP2, band interpolation and Boltzmann transport (14 atoms, 6 bands, 150 irreducible k-points): 4 s on 4 vCPUs (AMD EPYC).", "BoltzTraP2, band interpolation and search for valleys (14 atoms, 6 bands, 150 irreducible k-points): 2 s on 4 vCPUs (AMD EPYC).", "Together these used 91 vCPU-minutes."]}}